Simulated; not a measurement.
{"formula": "TlBa2PrCu2O7", "space_group": "P4/mmm", "property": "band gap", "method": {"name": "HSE06, without phonons or spin–orbit coupling", "program": "our DFT code", "known_error": "In our tests on nine magnetic oxides of copper, HSE06's gap was always wider than the measured one, by 1.4 eV on average."}, "notes": ["Whether the gap is direct is judged in the zone of the magnetic cell, which is twice as large as the crystal's primitive cell and folds its bands.", "Spin–orbit coupling, which is left out, may narrow this gap.", "In our tests on 202 insulators with thallium, it took 0.15 eV off the gap in the median, and up to 1.0.", "Real 4f levels can lie within the gap, and absorb light below it.", "HSE06 with spin–orbit coupling isn't set up here for magnets.", "The remaining notes are on the crystal's structure and ground state.", "Pr is calculated as trivalent, with its 4f electrons held in the core, so their moment and levels are left out. Its PAW file is pslibrary's, regenerated with an added f projector that was set by agreement with VASP.", "The ground state's values with spin–orbit coupling are our DFT code's without it, plus the changes that VASP finds in r²SCAN, since our DFT code can't add it with our PAW files that hold 4f electrons in the core.", "r²SCAN can choose the wrong magnetic order, or give one to a crystal that really has none."], "structure": {"cell": {"a": 3.892, "c": 12.68}, "sites": [["Tl", "1a", 0, 0, 0], ["Ba", "2h", 0.5, 0.5, 0.2034], ["Pr", "1d", 0.5, 0.5, 0.5], ["Cu", "2g", 0, 0, 0.3638], ["O", "1c", 0.5, 0.5, 0], ["O", "2g", 0, 0, 0.1636], ["O", "4i", 0, 0.5, 0.3771]], "relaxed_in": "r²SCAN", "starting_structure": "a calculated one from the Open Quantum Materials Database"}, "values": {"band_gap_eV": 2.41, "gap_type": "direct", "least_direct_gap_eV": 2.41, "band_gap_with_spin_orbit_eV": null, "sizes_of_the_largest_moments_within_atomic_spheres_μB": {"Cu": 0.67}}, "ground_state": {"method": "r²SCAN", "program": "our DFT code", "energy_above_hull_meV_per_atom": 0, "band_gap_eV": 0.36, "band_gap_with_spin_orbit_eV": 0.34, "magnetic_order_without_4f_moments": "antiferromagnetic"}, "run_times": {"this_property": ["Our DFT code, HSE06 single point with band energies (26 atoms, 16 k-points, bands at 2 k-points, spin-polarised): 4.5 min on 16 vCPUs (AMD EPYC)."]}}